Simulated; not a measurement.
{"formula": "CdGa2SnAs4", "space_group": "I-42m", "property": "surface energy and band edges", "of": {"face": "(1 1 0)", "terminations": ["CdSnAs2, with Ga2As2 at 2.07 Å beneath it as cut", "Ga2As2, with CdSnAs2 at 2.07 Å beneath it as cut"]}, "method": {"name": "r²SCAN+rVV10 on a slab", "program": "dft"}, "notes": ["The cut breaks 4.1 Ga–As (2.47 Å), 2.1 Cd–As (2.60 Å) and 2.1 Sn–As (2.60 Å) bonds per nm², for the two new faces together.", "The slab's two sides differ, so its energy and stress are their means, and any pair of numbers is in the order of the terminations.", "The slab is bare and stoichiometric. A learned potential (PET-OMat) chose its cut.", "The values leave out spin–orbit coupling.", "The remaining notes are on the crystal's structure and ground state.", "The ground state's two gaps alone don't show whether spin–orbit coupling has inverted the bands.", "With spin–orbit coupling a gap in r²SCAN+rVV10 is usually too narrow, unless the bands are inverted, so it needn't be nearer the real one than the gap without."], "caution": "Some of these results are doubtful; see the notes after them.", "values": {"mean_surface_energy_J_per_m2": null, "ionisation_energy_eV": null, "electron_affinity_eV": null}, "structure": {"cell": {"a": 5.852, "c": 11.732}, "sites": [["Cd", "2a", 0, 0, 0], ["Ga", "4d", 0, 0.5, 0.25], ["Sn", "2b", 0, 0, 0.5], ["As", "8i", 0.2502, 0.2502, 0.1346]], "relaxed_in": "r²SCAN+rVV10", "starting_structure": "a calculated one from the Alexandria database", "slab": {"atoms": 40, "thickness_A": 20.7, "surface_cell": {"a": 7.18, "b": 7.18, "gamma": 109.6}}}, "ground_state": {"method": "r²SCAN+rVV10", "program": "dft", "energy_above_hull_meV_per_atom": 24, "magnetic_order": "none"}, "notes_on_the_results": {"notes": ["As cut, the slab has an electric field inside, from a polar cut or from charge that passes between its sides, and it wasn't relaxed. Another termination of this face needn't have one. Such a field tilts a slab's levels, and makes its energy depend on its thickness. So its figures are unreliable, and none is given as a value.", "The remaining notes are on the crystal's structure and ground state.", "In r²SCAN+rVV10, a gap as narrow as this crystal's is often half the real one, or less."], "on_the_method": {"known_error": "None applies, since it gives no value."}}, "run_times": {"this_property": ["The learned potential PET-OMat, first guess at the structure, which DFT may not use (8 atoms): 11 s on 4 vCPUs (AMD EPYC).", "The learned potential PET-OMat, screening and relaxations of candidate slabs, 3 runs (at most 128 atoms): from 51 s (1 face) to 4.3 min (13 faces) on 16 vCPUs (AMD EPYC), summing to 6.5 min.", "r²SCAN+rVV10 single point, 13 runs: from 20 s (8 atoms, 1,024 k-points) to 2.0 min (40 atoms, 64 k-points, cell with vacuum) on 16 vCPUs (AMD EPYC), summing to 13 min.", "r²SCAN+rVV10 single point, 6 runs: from 22 s (8 atoms, 144 k-points) to 54 s (16 atoms, 105 k-points) on 4 vCPUs (AMD EPYC), summing to 3.6 min.", "r²SCAN+rVV10 relaxation in a fixed cell, 6 runs (cell with vacuum): from 25 s (32 atoms, 16 k-points, 2 steps) to 2.2 min (40 atoms, 16 k-points, 8 steps) on 16 vCPUs (AMD EPYC), summing to 8.3 min.", "r²SCAN+rVV10 single point with band energies, 3 runs (cell with vacuum): from 49 s (32 atoms, 25 k-points, bands at 28 k-points) to 3.5 min (64 atoms, 15 k-points, bands at 18 k-points) on 16 vCPUs (AMD EPYC), summing to 5.8 min.", "r²SCAN+rVV10 single point with band energies, 2 runs (8 atoms, bands at 1 k-point): 10 s (75 k-points) and 11 s (5×5×5 k-mesh) on 4 vCPUs (AMD EPYC).", "HSE06 single point (8 atoms, 75 k-points): 20 s on 16 vCPUs (AMD EPYC).", "HSE06 single point with band energies (8 atoms, 75 k-points, bands at 3 k-points): 35 s on 16 vCPUs (AMD EPYC).", "HSE06 single point, 2 runs (24 atoms, 9 k-points, cell with vacuum): 5.4 to 9.3 min each on 16 vCPUs (AMD EPYC).", "HSE06 single point (48 atoms, 6 k-points, cell with vacuum): 48 min on 32 vCPUs (AMD EPYC).", "Together these used 39 vCPU-hours.", "These runs were for 5 cuts of its faces together."]}}